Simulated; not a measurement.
{"formula": "Ta2Nb2Pd", "space_group": "Fmmm", "property": "Bader charges", "method": {"name": "r²SCAN, with Bader's analysis of the density", "program": "our DFT code", "known_error": "In our tests on over 100 crystals, our DFT code's and VASP's mean charges of an element differed by 0.01 e in the median, and by about 0.3 e at most, in perchlorates, where our DFT code's match a calculation with all the electrons."}, "notes": ["A Bader charge is not an oxidation state: in a salt it's usually smaller, and in an alloy it also counts how the atoms share the space.", "Our own script averages the atoms' charges, and gives any maximum of the density on a bond between two like atoms of a non-metal or metalloid to those atoms.", "Electrons between the atoms, as in an electride, count as an atom's unless the density has a maximum there.", "The values leave out spin–orbit coupling."], "values": {"mean_charges_e": {"Ta": 0.01, "Nb": 0.39, "Pd": -0.81}, "mean_basin_volumes_Å3": {"Ta": 17.9, "Nb": 16.4, "Pd": 18.2}}, "structure": {"cell": {"a": 3.394, "b": 4.536, "c": 22.534}, "sites": [["Ta", "8i", 0, 0, 0.1983], ["Nb", "8i", 0, 0, 0.4037], ["Pd", "4a", 0, 0, 0]], "relaxed_in": "r²SCAN", "starting_structure": "a calculated one, made by putting other elements into a structure from the Materials Project or the Crystallography Open Database and relaxing it with the learned potential PET-OMat"}, "ground_state": {"method": "r²SCAN", "program": "our DFT code", "energy_above_hull_meV_per_atom": 41, "magnetic_order": "none"}, "run_times": {"this_property": ["Our DFT code, r²SCAN single point with Bader charges (5 atoms, 1,152 k-points): 26 s on 4 vCPUs (AMD EPYC)."]}}